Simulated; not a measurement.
{"formula": "La2NiAl", "space_group": "R3m", "property": "relaxed structure and formation energy", "method": {"name": "r²SCAN", "program": "dft", "known_error": "On alloys and other crystals with few anions or none in our tests, it missed measured formation enthalpies by 0.05 eV per atom and volumes by 1.5% on average. Its competing phases and elements may have used any of our builds. Put on one zero, their energies agreed within 0.13 meV per atom in nine of ten, but about one magnetic run in fifty ended in another state."}, "notes": ["A learned potential took the relaxation's first steps, and DFT finished it. No distortion of lower symmetry was looked for, except any that an order of spins or orbitals brings, so the crystal may be unstable against one.", "The hull is built from a list of measured and predicted phases of these elements, in the same method. Most of those were relaxed by a learned potential and then loosely by DFT, which in a few left the potential's cell as it was.", "In our tests the cohesive energies of 22 transition metals missed by 0.4 eV per atom on average, and a compound carries its elements' errors in proportion.", "The states at the Fermi level are averaged over about 0.1 eV.", "A label such as La1 counts that element's sites, in the structure's order.", "The formation energy is relative to double hcp La, ferromagnetic fcc Ni and fcc Al.", "Our list of phases has no other structure of this formula, so none was compared."], "values": {"formation_energy_eV_per_atom": -0.313, "energy_above_hull_meV_per_atom": 92, "cohesive_energy_eV_per_atom": 4.34, "band_gap_eV": 0.0, "states_at_fermi_level_per_eV_per_atom": 1.02, "unenhanced_sommerfeld_coefficient_mJ_per_K2_per_mol_of_atoms": 2.4, "density_g_per_cm3": 6.16, "volume_Å3_per_atom": 24.49, "magnetic_order": "none", "dimensions_of_bonding": 3, "is_polar": true, "nearest_neighbours_Å": {"Ni–Al": 2.58, "La–Ni": 3.02, "La–Al": 3.06}, "neighbours": {"La1": "3 Ni at 3.02 Å, 3 Al at 3.12 Å and 4 La at 3.43 Å", "La2": "3 Al at 3.06 Å, 3 Ni at 3.17 Å and 4 La at 3.43 Å", "Ni": "3 Al at 2.58 Å and 6 La (3 at 3.02 and 3 at 3.17 Å)", "Al": "3 Ni at 2.58 Å and 6 La (3 at 3.06 and 3 at 3.12 Å)"}, "lowest_mixture_of_other_formulas": [{"formula": "LaNiAl", "space_group": "C2/m", "share_of_atoms": 0.577, "formation_energy_eV_per_atom": -0.532, "structure_is_from": "OQMD"}, {"formula": "La3Al", "space_group": "P6_3/mmc", "share_of_atoms": 0.231, "formation_energy_eV_per_atom": -0.259, "structure_is_from": "the Materials Project"}, {"formula": "La7Ni3", "space_group": "P6_3mc", "share_of_atoms": 0.192, "formation_energy_eV_per_atom": -0.2, "structure_is_from": "the Materials Project"}], "energy_above_that_mixture_meV_per_atom": 92}, "structure": {"cell": {"a": 4.453, "c": 17.114}, "sites": [["La", "3a", 0, 0, 0], ["La", "3a", 0, 0, 0.2006], ["Ni", "3a", 0, 0, 0.4261], ["Al", "3a", 0, 0, 0.7698]], "relaxed_in": "r²SCAN", "before_relaxation": {"source": "a calculated one from the Alexandria database", "space_group": "R3m", "cell": {"a": 4.451, "c": 17.611}, "sites": [["La", "3a", 0, 0, 0], ["La", "3a", 0, 0, 0.1962], ["Ni", "3a", 0, 0, 0.4241], ["Al", "3a", 0, 0, 0.7683]]}}, "notes_on_the_results": {"notes": ["No lower state came from starting with parallel or opposed spins. The first, coarse run had moments, which died in the relaxation."]}, "run_times": {"relaxation_and_ground_state": ["The learned potential PET-OMat, first guess at the structure, which DFT may not use (4 atoms): 9 s on 4 vCPUs (AMD EPYC).", "r²SCAN single point, 16 runs: from 5 s (4 atoms, 320 k-points, light settings) to 30 s (8 atoms, 160 k-points, spin-polarised, light settings) on 4 vCPUs, summing to 4.1 min.", "r²SCAN relaxation, 3 runs (4 atoms): from 18 s (500 k-points, spin-polarised, 6 steps) to 18 s (2,560 k-points, 5 steps) on 16 vCPUs (AMD EPYC), summing to 54 s.", "r²SCAN single point with band energies (4 atoms, 500 k-points, bands at 264 k-points): 13 s on 4 vCPUs (AMD EPYC).", "Together these used 32 vCPU-minutes."]}}